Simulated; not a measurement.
{"formula": "CaBi2RhO6", "space_group": "P2_1/c", "property": "surface energy and work function", "of": {"face": "(1 0 -1)", "termination": "2 O, with O at 0.39 Å beneath it as cut"}, "method": {"name": "r²SCAN on a slab", "program": "dft", "known_error": "In our r²SCAN tests on four faces of Fe and Ni, work functions were 0.25 to 1.0 eV too low, and Fe's mean surface energy matched measurement; other magnets' are untested."}, "notes": ["The slab was started in the crystal's magnetic order, and no other was tried at the face.", "The surface stress is rough: in our test on one face of a metal, it went from 0.8 to 1.9 N/m with the mesh and the thickness.", "The moments are sizes, for each element's outermost atoms, however deep those lie. Each is within a sphere whose radius is about 0.4 of its atom's shortest bond, so a change in that bond at the face changes the value by that alone.", "The cut breaks 8.0 Bi–O (2.32 to 2.33 Å), 4.0 Ca–O (2.38 Å) and 4.0 Rh–O (2.03 Å) bonds per nm², for the two new faces together.", "The slab is bare and stoichiometric. A learned potential (PET-OMat) chose its cut and starting positions, from which r²SCAN relaxed it. A reconstruction may have been missed, and no other thickness was tried.", "The values leave out spin–orbit coupling.", "The remaining notes are on the crystal's structure and ground state.", "Without a U, r²SCAN can turn an insulating oxide or halide with moments into a metal.", "The magnetic orders were compared without spin–orbit coupling, which is strong on Rh, and can change which is lowest.", "r²SCAN can give a metal moments that are too large, or that the real one lacks, and can choose the wrong order."], "structure": {"cell": {"a": 5.494, "b": 6.149, "c": 9.741, "beta": 123.62}, "sites": [["Ca", "2a", 0, 0, 0], ["Bi", "4e", 0.2284, 0.0632, 0.7204], ["Rh", "2d", 0.5, 0, 0.5], ["O", "4e", 0.159, 0.07, 0.2719], ["O", "4e", 0.1992, 0.6607, 0.0207], ["O", "4e", 0.3921, 0.2444, 0.0805]], "relaxed_in": "r²SCAN", "starting_structure": "a calculated one from the Alexandria database", "slab": {"atoms": 40, "thickness_A": 11.0, "surface_cell": {"a": 6.15, "b": 8.11, "gamma": 90.0}}}, "values": {"surface_energy_J_per_m2": 0.91, "work_function_eV": 4.8, "tensile_surface_stress_averaged_over_directions_N_per_m": 0.7, "outer_atoms_move_out_from_slab_middle_A": {"O": {"least": -0.37, "greatest": -0.07}}, "moment_within_spheres_of_topmost_atoms_μB": {"Rh": 0.5}, "their_moment_within_spheres_in_the_crystal_μB": {"Rh": 0.44}}, "ground_state": {"method": "r²SCAN", "program": "dft", "energy_above_hull_meV_per_atom": 40, "magnetic_order": "ferromagnetic"}, "run_times": {"this_property": ["The learned potential PET-OMat, first guess at the structure, which DFT may not use (20 atoms): 14 s on 4 vCPUs (AMD EPYC).", "The learned potential PET-OMat, screening and relaxations of candidate slabs, 3 runs (at most 96 atoms): from 64 s (1 face) to 6.8 min (14 faces) on 16 vCPUs, summing to 9.8 min.", "r²SCAN relaxation in a fixed cell, 6 runs (spin-polarised, cell with vacuum): from 1.9 min (40 atoms, 30 k-points, 7 steps) to 11 min (40 atoms, 35 k-points, 13 steps) on 16 vCPUs, summing to 32 min.", "r²SCAN single point, 10 runs: from 33 s (20 atoms, 770 k-points) to 8.1 min (80 atoms, 50 k-points, spin-polarised, cell with vacuum) on 16 vCPUs, summing to 35 min.", "r²SCAN single point with band energies (40 atoms, 70 k-points, bands at 29 k-points, cell with vacuum): 2.2 min on 16 vCPUs (AMD EPYC).", "Together these used 21 vCPU-hours.", "These runs were for 5 cuts of its faces together."]}}